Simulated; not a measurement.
{"property": "adsorption energy", "adsorbate": "C4F6", "adsorbate_name": "hexafluorobutadiene", "adsorbate_formula": "C4F6", "surface": "bare Ir(111)", "series": ["Adsorption of the fluorocarbons on bare Ir(111), changing the carbon frame", "Adsorption of C4F6 on the close-packed faces of bare metals, changing the metal"], "definition": "The energy of the slab with one adsorbate, less those of the relaxed clean slab and the free adsorbate, so that a negative one means binding. It has no zero-point, thermal or spin–orbit term.", "method": "Plane-wave PAW DFT, with a dipole correction and Gaussian smearing of 0.2 eV, extrapolated to none. r²SCAN+rVV10 relaxed the slabs at a cutoff of 570 eV with a shifted 2×2 mesh, and their energies are single points with a shifted 3×3 mesh. rev-vdW-DF2 and vdW-DF2 each relaxed the lowest structure and its references again, with no search of its own (so a looser form may be lower in it) and with the slab scaled to its own lattice, at 510 eV (570 for vdW-DF2). The free adsorbate is in a box, at Γ with 0.01 eV of smearing, relaxed from a conformer that the learned potential OrbMol chose. The DFT code's cutoffs are the middle of a smooth edge, and its single points have its search for lower electronic states. The slab's runs have no spin.", "slab": "The slab was cut from the bulk crystal, with 4 atomic layers. The lowest 2 are held at the bulk's places. Its cell has 64 Ir, and one adsorbate on one side, which is 0.98 per nm².", "search": "The learned potential PET-MAD with D3 and another learned potential proposed poses from 240 starts and 58 further moves. DFT took a few steps in 5 trials, and went on to relax 1. The search was for the whole molecule, and didn't look for its reactions, whose products may lie much lower. Starts were put in contact, so a barrier may lie between the gas and a structure here.", "known_errors": "Against 16 measured energies of NH₃ and small organic molecules on Cu, Ag, Au and Pt, r²SCAN+rVV10 failed our check. It missed them by 0.22 eV on average (31% of their mean), always binding too strongly, and changes between like cases by 0.22 eV (42%). The other methods' errors in the energies were 11% in rev-vdW-DF2, 34% in vdW-DF2 and 55% in RPBE (4 cases). None of those adsorbates had F. Against the RPA on its own structures, on Cu, Ru, Mo and TiN, r²SCAN+rVV10 bound molecules more strongly by 0.42 eV on average (44%, in 38 cases), and atoms and radicals by 0.45 eV (12%, in 17). rev-vdW-DF2 did so by 21% and 13%. In 70 random cases, two searches that were at least as thorough as this one differed by over 0.05 eV in five (by up to 1.2 eV, or about 50%), and in a sixth only one of them found a minimum with the molecule whole. So a lower structure is missed in a few per cent or more. In 25 cases, 1.3 to 2 times the area moved the energy by 0.02 eV on average (1%), and 0.19 at most. On ten metallic faces two more held layers moved CO's and O's energies by 0.06 eV on average (2%), and by 0.13 at most. ", "adsorption_energy_eV": {"r²SCAN+rVV10": -3.55, "rev-vdW-DF2": -2.97, "vdW-DF2": -1.74}, "agreement": "The 3 functionals agree on the sign. They span 1.81 eV, or 51% of r²SCAN+rVV10's value.", "log10_of_the_desorption_rate_per_s": {"about": "Only an estimate, which takes the binding energy for the barrier. Its prefactor of 1e16 per second is assumed, and could be off by two or three powers of ten. Each 0.1 eV of error in the energy is about another, and r²SCAN+rVV10 mostly binds too strongly, so the true rate is probably higher, and may lie outside the range. A reaction may come first.", "150 °C": {"r²SCAN+rVV10": -26, "range_over_the_functionals": [-26, -5]}, "300 °C": {"r²SCAN+rVV10": -15, "range_over_the_functionals": [-15, 1]}}, "in_r²SCAN+rVV10": {"geometry": {"about": "A bond here is a distance within 0.4 Å of the sum of two covalent radii, or 0.3 Å with H.", "binding": "4 of its C are each bonded to 1 Ir of the surface.", "bonds_to_the_surface": {"adsorbate C (which had bonds to 1 C and 2 F) to surface Ir": {"ang": [2.07, 2.07], "bond_index_ICOBI": [0.66, 0.65]}, "adsorbate C (which had bonds to 2 C and 1 F) to surface Ir": {"ang": [2.11, 2.11], "bond_index_ICOBI": [0.61, 0.61]}}, "height_of_its_lowest_C_over_the_outermost_Ir_ang": 2.02, "its_most_changed_bonds_free_and_adsorbed_ang": {"C–C": [[1.333, 1.53], [1.333, 1.529], [1.437, 1.515]], "C–F": [[1.309, 1.394], [1.308, 1.392], [1.312, 1.348], [1.312, 1.348]]}, "largest_move_in_the_slab_but_for_H_ang": {"Ir": 0.1}, "shortest_distance_to_its_periodic_images_ang": 4.93}, "parts_of_the_energy_eV": {"straining_the_slab": 0.21, "straining_the_adsorbate": 7.0, "between_its_periodic_images_without_the_slab": 0.0, "joining_the_two_in_those_shapes": -10.76}, "rVV10's_term_within_the_whole_eV": -0.78, "bader_charges_e": {"net_on_the_adsorbate's_atoms": -0.73, "at_its_closest_bonds_before_and_after": {"adsorbate C (which had bonds to 1 C and 2 F)": [1.26, 1.07], "adsorbate C (which had bonds to 2 C and 1 F)": [0.71, 0.51], "surface Ir": [-0.07, 0.07]}}, "dipole_of_the_free_adsorbate_debye": 1.0, "work_function_clean_and_covered_eV": [5.63, 6.37], "d_band_centre_of_the_clean_site_from_the_fermi_level_eV": {"Ir": -2.32}, "structure": {"about": "In Å, from the slab's nearest atom, with z along the outward normal.", "cell_ang": [[10.844, 0.0, 0.0], [-5.422, 9.391, 0.0], [0.0, 0.0, 28.0]], "adsorbate": ["F 1.69 -4.83 2.34", "C 0.47 -4.27 1.95", "F -0.42 -4.74 2.85", "C 0.65 -2.76 1.94", "F 1.50 -2.37 2.94", "C -0.66 -2.00 1.94", "F -1.52 -2.39 2.94", "C -0.49 -0.48 1.95", "F -1.71 0.06 2.33", "F 0.39 -0.02 2.86"], "nearest_atoms_of_the_slab": ["Ir 0.00 0.00 0.00", "Ir 0.02 -4.74 -0.01", "Ir -1.37 -2.37 -0.02", "Ir 1.39 -2.37 -0.01", "Ir -2.74 0.00 -0.11", "Ir 2.76 -4.73 -0.11", "Ir 1.36 -7.08 -0.11", "Ir -1.34 2.34 -0.11", "Ir -2.71 -4.73 -0.10", "Ir 2.72 -0.02 -0.10", "Ir -1.35 -7.07 -0.10"]}}, "as_the_other_functionals_relaxed_it": {"rev-vdW-DF2": {"lattice_longer_by_percent": 0.6, "bond_from_its_C_to_Ir_ang": 2.08}, "vdW-DF2": {"lattice_longer_by_percent": 4.0, "bond_from_its_C_to_Ir_ang": 2.12}}, "orbital_levels_from_the_vacuum_eV": {"about": "An empty level within 1.2 eV of the vacuum is left out.", "r²SCAN+rVV10": {"free_adsorbate": {"highest_filled": -6.39, "lowest_empty": -1.8}}}, "runs_below": "They are those on the slab with its adsorbate, and any that ran out of memory. The references' had like inputs, and are left out with their warnings. The first steps were stopped after six on purpose, which the DFT code can call a failure.", "run_times": ["relaxations with a learned potential, and not DFT (74 atoms): 45 s on one shared H100.", "search for poses with the learned potential PET-MAD-S 1.6.0 and D3 (74 atoms): 956 s on 16 vCPUs (AMD EPYC).", "r²SCAN+rVV10 first steps from several poses in the DFT code, 2 runs (74 atoms): 245 to 1,135 s each on 8 vCPUs (AMD EPYC, Intel Xeon).", "r²SCAN+rVV10 single point (74 atoms): 777 s on 8 vCPUs (AMD EPYC).", "rev-vdW-DF2 relaxation (74 atoms): 351 s on 8 vCPUs (Intel Xeon).", "rev-vdW-DF2 single point (74 atoms): 108 s on 8 vCPUs (AMD EPYC).", "vdW-DF2 relaxation (74 atoms): 262 s on 8 vCPUs (AMD EPYC).", "vdW-DF2 single point (74 atoms): 147 s on 8 vCPUs (AMD EPYC)."]}